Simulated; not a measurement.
{"material": "amorphous Zn₇₄Si₁₄In₁₂ oxide", "nominal_atomic_percent": {"In": 5.45, "O": 54.55, "Si": 6.36, "Zn": 33.64}, "how_its_cells_were_made": "The learned potential PET-MAD-S 1.6 cooled 6 melts of about 99 atoms (starting temperature 2500 to 2700 K) at 54 to 60 K/ps, with its pressure corrected to DFT's, to 45% of their starting temperature, and then to 300 K in a few ps. VASP, in r²SCAN+rVV10 without spin, then relaxed each glass's atoms and volume at 0 K. Springs kept the hot anions from pairing. So fast a quench leaves more disorder than a real glass has, and the composition may really crystallise or unmix.", "cell": "Number 6 of 6. One cell's values scatter about the glass's.", "atoms_in_the_cell": {"In": 4, "O": 53, "Si": 7, "Zn": 33}, "structure": {"method": "A learned potential's quench, last relaxed in r²SCAN+rVV10 by our DFT code.", "cubic_cell_side_angstrom": 10.585, "positions_angstrom": {"In": [[7.96, 8.86, 5.33], [1.16, 6.61, 3.2], [0.08, 0.29, 0.55], [6.61, 7.77, 9.17]], "O": [[10.04, 9.62, 9.62], [2.85, 2.82, 5.15], [4.67, 8.92, 1.14], [0.67, 3.68, 7.63], [2.36, 8.5, 6.29], [2.12, 10.58, 1.03], [4.73, 0.65, 10.3], [1.26, 4.86, 1.69], [7.24, 6.66, 1.85], [2.82, 5.57, 7.27], [0.85, 0.59, 4.21], [3.01, 5.22, 10.27], [3.59, 10.58, 4.23], [8.16, 2.29, 6.41], [5.73, 2.26, 4.06], [4.96, 8.35, 8.06], [7.76, 8.91, 3.05], [7.01, 0.64, 8.22], [5.63, 2.72, 7.25], [10.44, 3.08, 5.03], [4.55, 7.44, 3.92], [2.49, 8.25, 9.31], [10.14, 9.87, 2.33], [8.19, 5.17, 6.88], [3.41, 2.35, 1.98], [6.19, 3.53, 0.88], [5.54, 5.87, 9.34], [7.69, 8.38, 7.35], [6.1, 0.41, 1.98], [2.82, 5.34, 3.88], [8.26, 6.49, 9.44], [0.53, 6.28, 10.19], [8.9, 4.23, 0.93], [6.54, 10.26, 5.38], [8.61, 0.99, 0.53], [0.71, 2.11, 10.32], [0.66, 2.47, 2.61], [1.51, 8.64, 3.62], [2.99, 2.53, 9.01], [9.97, 9.25, 5.04], [8.93, 1.39, 3.6], [1.27, 0.49, 7.15], [4.93, 5.49, 2.29], [7.91, 4.25, 3.9], [8.08, 6.89, 4.48], [7.75, 3.11, 8.83], [0.05, 7.67, 7.45], [2.3, 7.16, 1.44], [9.73, 6.88, 2.37], [6.83, 9.43, 10.45], [0.52, 5.76, 5.05], [5.2, 5.06, 5.0], [4.09, 0.28, 7.14]], "Si": [[7.11, 2.15, 7.64], [5.58, 10.2, 0.62], [1.81, 5.9, 0.53], [10.44, 1.92, 3.9], [8.26, 7.37, 2.9], [0.27, 9.68, 3.75], [4.37, 5.81, 3.8]], "Zn": [[9.31, 6.07, 0.42], [1.5, 6.76, 6.55], [9.47, 3.6, 7.01], [8.17, 0.07, 2.24], [5.33, 2.36, 2.14], [8.28, 10.4, 9.46], [1.1, 1.87, 8.41], [0.53, 9.41, 6.71], [2.63, 0.67, 2.76], [2.71, 0.95, 5.86], [5.82, 9.89, 7.12], [2.83, 1.75, 0.19], [7.04, 5.39, 5.33], [8.96, 6.86, 7.56], [3.87, 6.74, 8.4], [0.53, 8.06, 9.3], [5.46, 0.3, 3.99], [3.14, 9.38, 7.9], [4.72, 3.17, 5.51], [2.8, 8.83, 0.55], [2.36, 4.29, 8.6], [7.16, 4.95, 8.7], [4.55, 1.54, 8.51], [5.47, 7.51, 2.1], [2.38, 3.56, 3.08], [0.03, 3.42, 1.0], [1.56, 4.07, 5.87], [7.58, 2.38, 4.56], [7.27, 4.66, 2.12], [9.56, 4.9, 4.48], [7.87, 2.71, 0.16], [4.86, 4.89, 0.34], [3.29, 8.71, 4.66]]}}, "density": {"method": "The volume that VASP's r²SCAN+rVV10 gave after the learned potential's quench.", "known_error": "It was 4% from the measured density (root mean square) in 45 oxide glasses and dense films.", "g_per_cm3": 5.13}, "thermal_conductivity": {"method": "Calculated by the harmonic theory of Allen and Feldman, in r²SCAN+rVV10 without spin, by our plane-wave PAW DFT code. That relaxed the cell's atoms again at its volume, to 0.003 eV/Å, and found its force constants by perturbation theory, at 500 eV and Γ. They were interpolated to 4×4×4 wavevectors, with the long-ranged forces of the Born charges. A mode's diffusivity sums its couplings to the others by the heat flux, and we gave that sum's delta function a Gaussian's standard deviation of 1.1 meV, which is four spacings of the lower half of the modes. The modes have Bose–Einstein statistics, and the structure is frozen at every temperature. Anharmonicity, the long free paths of sound waves, any electrons' heat and a film's interfaces are left out.", "known_error": "It usually reads low, and it failed its check on films. For about 55 bulk oxide glasses at room temperature, it gave a median 0.8 of the measured value, and 0.65 to 1.1 for eight in ten. About a quarter of those were measured as diffusivities, which we multiplied by our own heat capacities. For 19 oxide and nitride films the median was 0.8 too, but that range was 0.5 to 1.6, and it predicted the changes between one laboratory's films no better than assuming none. In–Zn and In–Ga–Zn oxides read 0.45 to 0.75, and no oxide of Hf or Zr could be checked. Other temperatures are nearly unchecked, and the cold values can be much lower still, as Si₃N₄'s was at 100 K.", "at_300_k_w_per_m_k": 0.698, "along_x_y_and_z_at_300_k_w_per_m_k": [0.742, 0.706, 0.645], "by_temperature_w_per_m_k": {"100 K": 0.436, "150 K": 0.547, "200 K": 0.618, "250 K": 0.665, "300 K": 0.698, "400 K": 0.739, "500 K": 0.762, "600 K": 0.775}}, "dielectric_response": {"method": "Perturbation theory in r²SCAN+rVV10 by our DFT code, on a shifted 2×2×2 mesh, with the ions' part from the harmonic modes at Γ. One soft mode can dominate that part in a cell.", "known_error": "These weren't themselves checked against measurements. In 356 oxide cells both constants were a median 2% above those of a method in VASP, whose static constant erred by about 25% against measured oxides. That one was 1.6 to 1.8 times too high for five of nine films with much La or Zr, and only 0.4 to 0.6 of the four highest measured constants, those of Nb₂O₅, SrTa₂O₆, LaLuO₃ and a bismuth borate.", "electronic_dielectric_constant": 3.69, "static_dielectric_constant": 11.2, "mean_born_charges_e": {"In": 3.11, "O": -1.96, "Si": 3.14, "Zn": 2.1}}, "run_times": ["r²SCAN+rVV10 relaxation, perturbation theory with a field and Allen–Feldman sums in our DFT code (97 atoms): 489 s on 16 vCPUs (AMD EPYC)."]}